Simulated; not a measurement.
{"formula": "Cu6Si", "space_group": "R-3m", "property": "orbital make-up of the electronic states", "method": {"name": "r²SCAN, with Löwdin's projections of the states", "program": "our DFT code", "known_error": "In our tests on 61 crystals, our DFT code and VASP agreed within 0.05 eV on a centre and 1 point on a share nine times in ten, but another choice of orbitals often changes a share by 10 to 60% of itself, and typically moves a centre by 0.1 eV, or by 0.3 for an early metal's d and 0.7 for a metal's p."}, "notes": ["Our DFT code projects the states on free atoms' orbitals, made orthogonal by Löwdin's method, and our own script averages over energy, so counts and shares are approximate.", "A shell's centre is the mean energy of the middle 80% of its filled states, over all its element's atoms, and its marks are the means around their 10% and 90% points. Its count includes its share of the bonds, so a formally empty shell has one too.", "Energies are from the Fermi level, and states are counted down to −12 eV, or −17 for Si 3p. A shell may have gaps between its marks, so its centre is a mean and needn't be a level. Weight in a distant band can pull a mark far out, and the centre too.", "Densities of states are of both spins, and are converged to about 5%, except beside narrow peaks and in dips. Those at the Fermi level are averaged over about 0.1 eV, so beside a steep edge they take in its tail."], "caution": "Some of these results are doubtful; see the notes after them.", "structure": {"cell": {"a": 4.034, "c": 17.26}, "sites": [["Cu", "6c", 0, 0, 0.1405], ["Cu", "6c", 0, 0, 0.2868], ["Cu", "6c", 0, 0, 0.4297], ["Si", "3a", 0, 0, 0]], "relaxed_in": "r²SCAN", "starting_structure": "a calculated one from the Alexandria database"}, "values": {"filled_shells": {"Cu 3d": {"electrons_per_atom": 9.8, "centre_eV": -3.34, "lower_mark_eV": -4.9, "upper_mark_eV": -2.1}, "Si 3p": {"electrons_per_atom": 3.5, "centre_eV": -4.54, "lower_mark_eV": -7.5, "upper_mark_eV": -0.7}}, "states_at_the_fermi_level_per_eV_per_atom": 0.27, "mean_states_per_eV_per_atom_in_ranges_from_the_fermi_level": {"−1.5 to 0 eV": 0.37, "−0.3 to 0 eV": 0.29, "0 to 0.3 eV": 0.26, "0 to 1.5 eV": 0.21}, "shares_at_the_fermi_level_percent": {"Cu 3d": 33, "Si 3p": 24, "the rest": 44}, "states_at_the_fermi_level_per_eV_per_atom_of_its_element": {"Cu 3d": 0.1, "Si 3p": 0.45}}, "ground_state": {"method": "r²SCAN", "program": "our DFT code", "energy_above_hull_meV_per_atom": 45, "magnetic_order": "none"}, "notes_on_the_results": {"notes": ["Within 1.5 eV of the Fermi level the density of states, per eV and atom and averaged over about 0.1 eV, is highest (0.52) at the lower end of that range. Within 1.5 eV of the Fermi level it is lowest (0.17) at the upper end of that range.", "The rest of the states lies in shells that aren't named, such as most elements' outer s, or in no orbital, as between the atoms. At the Fermi level it is so large that the named shells are a poor description. Most metals' empty p shells aren't projected on, so their neighbours' counts and shares take in part of that weight."]}, "run_times": {"this_property": ["Our DFT code, r²SCAN single point with density of states (7 atoms, 10×10×10 k-mesh, 19×19×19 k-mesh for the density of states): 19 s on 16 vCPUs (AMD EPYC)."]}}